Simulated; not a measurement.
{"formula": "Y2O3", "space_group": "Ia-3", "property": "point defect", "of": {"defect": "interstitial H"}, "method": {"name": "r²SCAN supercell at one k-point, searched from several starting structures in PBEsol, corrected for its size, and set against HSE06's band edges, with the energies of the states that are stable or nearly so from a larger supercell of 160 atoms", "program": "VASP 6.6.1, with our DFT code for the band edges and the permittivity, and pydefect 0.10.1 for the correction", "known_error": "Hydrogen's levels were 0.07 eV from measured ones on average in eight semiconductors, though in wide gaps it came out deep where a shallow state is also seen; formation energies were 0.5 eV off for Schottky and Frenkel pairs, nearly all in halides, and a like calculation of neutral oxygen vacancies was 0.8 eV off; those tests had no larger supercell."}, "notes": ["Only its likeliest places were calculated, so a lower one may have been missed. Only the nearest neighbours are listed, so longer bonds may be left out. HSE06 often makes so wide a gap too narrow, by a few tenths of an eV or, in the widest, by over 2 eV, so levels may lie further from one edge or both than is given, and one just inside the true gap may be missed. The edges' error also passes into the formation energies of charged states, and of those with a shallow or localised carrier.", "The remaining notes are on the crystal's structure and ground state.", "The gap in r²SCAN is typically 20 to 30% too narrow, by our tests."], "caution": "The crystal's structure or ground state is in some doubt; see the notes after the results.", "values": {"host_band_gap_eV": 5.65, "stable_charges": [1, -1], "transition_levels": [{"charges": "+1/-1", "above_valence_band_eV": 3.38, "below_conduction_band_eV": 2.28}], "formation_energy_with_fermi_level_at_valence_band_top_eV": {"+1": -1.97, "-1": 4.79}, "formation_energy_with_fermi_level_in_mid_gap_eV": 0.86, "growth_for_these_energies": {"favours_the_defect": "most", "chemical_potentials_from_elements_at_0_K_eV": {"H": -0.71}, "in_equilibrium_with": ["H₂ gas at 1000 K and 1 bar"]}}, "structure": {"cell": {"a": 10.61}, "sites": [["Y", "8a", 0, 0, 0], ["Y", "24d", 0.2826, 0, 0.25], ["O", "48e", 0.0983, 0.1408, 0.6299]], "relaxed_in": "r²SCAN", "starting_structure": "a measured one from the Crystallography Open Database"}, "ground_state": {"method": "r²SCAN", "program": "our DFT code", "energy_above_hull_meV_per_atom": 0, "magnetic_order": "none"}, "notes_on_the_results": {"notes": ["Charges from +1 to −1 were calculated, in a supercell of 80 atoms whose images lie 10.6 Å apart. There, at one mean-value k-point, away from Γ, VASP relaxed 13 defect structures with PBEsol, and then, with r²SCAN, the best at each charge that the defect held. A relaxation stops, often at its first step in the second functional, once it is predicted to gain under 4 meV more in the first or 8 meV in the second, and that gain is counted. One that runs out of steps may have up to 50 meV left. The size correction (after Kumagai and Oba) uses a static permittivity of 12.8.", "Aligned by the mean electrostatic potential, HSE06's valence-band top lies 0.74 eV below r²SCAN's, and its conduction-band bottom 0.24 eV above r²SCAN's, whose gap is 4.67 eV with the supercell's settings. Unless it is said below, a deep level stays put while those edges move, so its depth changes by that edge's shift.", "With r²SCAN, VASP also relaxed the states that are stable or nearly so in a larger supercell, of 160 atoms whose images lie 15.0 Å apart, and corrected them likewise. That changed their energies by +0.01 eV at +1, 0.00 eV at 0 and −0.04 eV at −1. The results include those changes, while the structures and any other state's energy are the first cell's. Counting from the valence-band top, the first cell alone gave (+1/−1) at 3.40 eV.", "The level (+1/−1) takes more than one electron at once (negative U), and there the charge 0 lies 1.45 eV higher.", "At a charge of +1, it has 1 O at 1.01 Å. At a charge of −1, it has 4 Y at 2.30 Å and 6 O at 2.53 to 2.58 Å.", "With the Fermi level at the valence-band top, the formation energy is 2.86 eV at a charge of 0. By these runs that charge is never stable.", "H₂ is taken as no richer than at 1000 K and 1 bar, and all else is at 0 K. Steam and hydrogen's other gaseous compounds are counted only as solids at 0 K, so in a crystal that hydrogen reduces easily the true formation energy is higher. With the Fermi level less than 1.97 eV above the valence-band top, or less than 0.87 eV below the conduction-band bottom, its energy is below zero, so it would form until it had pushed the Fermi level back.", "The remaining notes are on the crystal's structure and ground state.", "Only estimates put some other structures of this formula higher, so one may still be lower. They rest partly on a stored DFT result in ABINIT's r²SCAN, shifted by a fit to the scale of our DFT code's r²SCAN, and partly on structures that a learned potential relaxed, and DFT didn't."]}, "run_times": {"this_property": ["Our DFT code, r²SCAN single point (40 atoms, 3×3×3 k-mesh): 11 s on 4 vCPUs (Intel Xeon 6975P-C).", "Our DFT code, HSE06 single point with band energies (40 atoms, 2×2×2 k-mesh, bands at 2 k-points): 1.7 min on 16 vCPUs (AMD EPYC).", "Our DFT code, r²SCAN single point with band energies (40 atoms, 32 k-points, bands at 4 k-points): 79 s on 4 vCPUs (AMD EPYC 7R43).", "Our DFT code, r²SCAN DFPT Γ-point phonons, permittivity and Born charges with their ground state (40 atoms, 3×3×3 k-mesh, further k-points of its own for the field's response): 6 s on one H100 GPU.", "pydefect, finite-size charge corrections, 15 runs: 2 s each on 4 vCPUs, summing to 30 s.", "Its runs, timed or not, include those on the perfect crystal, and any on an element, but not those behind its hull of competing phases."]}}